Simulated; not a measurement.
{"fragment": "SiH4", "formula": "SiH4", "covered_by": "N(CH3)2*, 6 in the cell, or 3.9 a nm²", "face": "NbSi₂(10-12)", "about": "Part of a network of reactions for the thermal atomic layer deposition of NbSi2 on itself. The slab was cut from the crystal at rev-vdW-DF2's lattice (a = 4.810, c = 6.607 Å), and is 7.6 Å thick, with its lowest 52% of atoms held and Si outermost. In rev-vdW-DF2 it had the lowest surface energy, by only 1 to 3%, of 24 endings of 6 low-index faces that aren't polar, each in its smallest cell, at chemical potentials midway between those of the film's equilibria with its two neighbouring solids. In rev-vdW-DF2's tests of this slab with Cl, CO and an adatom, a finer k-mesh than the energies' moved an energy of adsorption by up to 0.006 eV (0.5%), a wider cell (where the site was the same) by 0.01 eV (1.0%), and more held layers by 0.03 eV (2.5%), where the percentages are of those energies' mean size.", "method": "Plane-wave PAW DFT in our DFT code. rev-vdW-DF2 made the structures and vibrations, from starts that learned potentials proposed, and r²SCAN+rVV10, optB88-vdW and RPBE are single points on those structures. optB88-vdW is close kin to rev-vdW-DF2, so their agreement shows little. RPBE has no dispersion, so it binds large fragments too weakly, to the slab and to each other. A star marks what is adsorbed. Energies are electronic, with no zero-point energy unless they say so. PET-MAD ran with D3 dispersion. The slab is Nb27Si60, with its lowest 45 atoms held, in a cell of 1.53 nm² by 27.5 Å, with a dipole correction. Its k-mesh is 2×2 shifted for structures and 3×3 shifted for energies, which are extrapolated from a Gaussian smearing of 0.2 eV. Each energy had a search for lower electronic states. rev-vdW-DF2's also tested for a magnet, and the other methods have spin only where it found one. In a bond or a structure the slab's atoms are marked (s) and the layer's (l), and z is from the slab's highest atom under the layer alone. Atoms count as bonded within 1.22 times the sum of their covalent radii plus 0.1 Å, and hollows of different stacking aren't told apart. Wavenumbers are with the slab held still, so by the reduced mass the stretch of a bond to one of its atoms is too low, by up to about half where that atom is much the lighter. The layer is held still too, so the stretch of a heavy atom's bond to one of its light atoms can be several times too low. The layer's copies are spectators, and whatever the equation names is added to them. Every structure has that same count, which stay whole on the slab but are arranged anew, and its energy is taken against the layer alone, as its own search arranged it, which needn't be the lowest way. What is added can squeeze the spectators into the rest of a small cell, which can cost more than on a wide face at this coverage. Only a metal atom that is added, bare or in a complex, may bond to spectators, and not if one of its ligands is their like. Any other bond to one counts as another species, and so as another step. Whether such a layer would form, or last at a process's temperature, isn't tested here.", "the_layer_alone_in_rev-vdW-DF2": {"copies_by_their_bonds": {"N to 1 Nb and 1 Si": 3, "N to 1 Si": 3}}, "known_errors": ["Against 9 binding energies of H, O and small molecules on Ru, Rh and Ir, derived from measurements, the mean absolute error was 0.33 eV (29% of the mean size) in rev-vdW-DF2, 0.49 (43%) in r²SCAN+rVV10, 0.33 (29%) in optB88-vdW and 0.29 (25%) in RPBE. In rev-vdW-DF2, all of them were too strong. RPBE's error is mostly that of NH₃ and two alkanes, which it binds too weakly or not at all. In rev-vdW-DF2, 7 differences between them of over 0.2 eV (0.61 on average) were 25% off, and 100% had the right sign. So rev-vdW-DF2 missed our pass mark (0.2 eV and 25%, with differences under 50% off and 85% right in sign). Trends between faces are barely tested. No measured case had a halogen, a precursor or a large ligand, or was on Mo or a compound.", "That check is of clean faces. Among spectators only two values were checked, water's binding among O on Ru and CO's barrier to burning among O on Rh (with 0.44 of a layer, against the measured 0.5), and the mean absolute error was 0.18 eV (20% of the mean size) in rev-vdW-DF2, 0.33 (37%) in r²SCAN+rVV10, 0.18 (21%) in optB88-vdW and 0.27 (30%) in RPBE. These are too few for a pass.", "A lower arrangement may exist. A fragment that is no step's reactant has seldom had such a start.", "Of 161 random states and tops on covered faces, a search twice as long from another seed found one lower by over 0.1 eV for 29 (18%), by 1.12 eV at most, and only a higher one for 25. It found one for 1 of the 2 that had none.", "In 14 random cases with no spin in the narrower cells, VASP's r²SCAN+rVV10 gave the saddles' heights over their two ends within 0.008 eV of this program's on average (1.0% of their mean size), and 0.04 eV at worst."], "search": "The learned potential PET-MAD relaxed 56 starts, and then 32 changes to the lowest. The starts brought the free molecule down onto the layer or into a hole in it, or took its poses from the clean face, so a lower form may lie behind a barrier. Some were set aside, as it broke up (6 starts); one of the slab's atoms left its site (2 starts). Another learned potential relaxed the lowest again. DFT relaxed 4 of the proposed structures.", "reaction": "SiH4(g) → SiH4*", "its_energy_eV": {"covered": {"rev-vdW-DF2": -0.3, "r²SCAN+rVV10": -0.35, "optB88-vdW": -0.15, "RPBE": 0.63, "range": "0.98 eV, 274% of their mean size (0.20 eV without RPBE)", "signs": "differ, but only by RPBE's"}, "clean": {"rev-vdW-DF2": -0.85, "r²SCAN+rVV10": -0.91, "optB88-vdW": -0.69, "RPBE": -0.22}}, "rise_from_the_clean_face_eV": {"rev-vdW-DF2": 0.55, "r²SCAN+rVV10": 0.56, "optB88-vdW": 0.54, "RPBE": 0.84, "range": "0.30 eV, 48% of their mean size (0.02 eV without RPBE)", "signs": "agree"}, "in_rev-vdW-DF2": {"bonded": "Si to 2 Nb and 1 Si; H to 1 Nb (×2)", "bonded_on_the_clean_face": "Si to 2 Nb and 1 Si; H to 1 Nb (×2)", "bonds_to_the_slab_Å": {"Si1–Nb(s)": [2.63, 2.74], "Si1–Si(s)": [2.72], "H3–Nb(s)": [1.93], "H4–Nb(s)": [1.86]}, "own_bonds_Å": {"Si1–H2": 1.51, "Si1–H3": 1.67, "Si1–H4": 1.83, "Si1–H5": 1.51}, "bader_charge_e": -0.6, "bader_charges_e": {"Si1": 1.74, "H2": -0.65, "H3": -0.59, "H4": -0.45, "H5": -0.65}, "work_function_eV": {"the_layer_alone": 3.46, "with_it": 3.54}, "wavenumbers_cm-1": "147 182 283 426 459 501 638 697 815 941 1226 1389 1585 2028 2072", "to_the_nearest_spectators_Å": ["H4–H(l) 2.00", "H5–H(l) 2.11", "H3–H(l) 2.34"], "structure_Å": "Si1 0.00 0.00 0.99; H2 -1.25 -0.53 1.65; H3 -0.54 1.53 0.60; H4 1.20 -1.38 0.94; H5 0.76 0.53 2.17; Nb(s) -0.23 1.49 -1.31; Nb(s) 1.16 -1.40 -0.92; Si(s) 2.16 0.96 -0.36; H(l) 2.56 -1.79 2.34; H(l) 2.81 0.29 2.62; H(l) -2.48 2.72 1.17"}, "doubts": ["Some of these results are doubtful; see the notes after them."], "notes_on_the_results": {"doubts": ["On PET-MAD 6 of 56 starts of SiH4* broke up, so it may split where it reaches the slab, as most of those starts put it in a ready hole in the layer. Its state is only the lowest that stayed whole.", "In rev-vdW-DF2 1 of 2 starts of SiH4* on the clean face didn't stay as they were. The lowest of those became SiH3* + H*, 0.02 eV below the given state, which may be short-lived."]}, "run_times": ["a search for a fragment's layers with the learned potential PET-MAD (195 atoms): 8,173 s on 16 vCPUs (AMD EPYC).", "anneals by molecular dynamics, and relaxations with a learned potential, and not DFT (141 atoms): 118 s on one shared H100.", "relaxations with a learned potential, and not DFT, 2 runs (141 to 146 atoms): 1 to 2 s each on one shared H100.", "rev-vdW-DF2 relaxation of a slab in our DFT code, 9 runs (141 to 146 atoms): 140 to 467 s each on 16 vCPUs (AMD EPYC, Intel Xeon).", "rev-vdW-DF2 single point on a slab in our DFT code, with a search for lower electronic states, 6 runs (141 to 146 atoms): 25 to 902 s each on 16 vCPUs (AMD EPYC, Intel Xeon).", "a search for a fragment's poses with the learned potential PET-MAD (92 atoms): 183 s on 16 vCPUs (AMD EPYC).", "a search for a fragment's poses among spectators with the learned potential PET-MAD (146 atoms): 1,325 s on 16 vCPUs (AMD EPYC).", "r²SCAN+rVV10 single point on a slab in our DFT code, with a search for lower electronic states, 4 runs (141 to 146 atoms): 191 to 255 s each on 16 vCPUs (AMD EPYC).", "optB88-vdW single point on a slab in our DFT code, with a search for lower electronic states, 4 runs (141 to 146 atoms): 76 to 120 s each on 16 vCPUs (AMD EPYC, Intel Xeon).", "RPBE single point on a slab in our DFT code, with a search for lower electronic states, 4 runs (141 to 146 atoms): 41 to 98 s each on 16 vCPUs (AMD EPYC, Intel Xeon).", "rev-vdW-DF2 force constants of an adsorbate by finite differences in our DFT code (146 atoms): 441 s on 16 vCPUs (AMD EPYC).", "rev-vdW-DF2 relaxation with a molecule's height held in our DFT code, with the learned potential PET-MAD choosing the steps, 2 runs (146 atoms): 143 to 287 s each on 16 vCPUs (AMD EPYC, Intel Xeon)."]}